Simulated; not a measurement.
{"formula": "LiScIn2Br6", "space_group": "P2_1/c", "property": "electric field gradients and quadrupole couplings", "method": {"name": "r²SCAN+rVV10", "program": "dft", "known_error": "In our tests on 74 crystals, 83 quadrupole couplings of various elements lay typically 10% from the measured ones, and within 25% four times in five, though small ones can be far off."}, "notes": ["The gradients are for atoms at rest. Vzz is the tensor's principal value of largest size. A coupling is the size of eQVzz/h, for the isotope's tabulated quadrupole moment Q (Stone, IAEA, INDC(NDS)-0833, 2021). A site's number counts its element's sites in the structure's order.", "Spin–orbit coupling is left out, which can move the gradients at and beside In. In our tests it moved some heavy elements' by next to nothing, and Bi's in Bi₂Se₃ by over half.", "The remaining notes are on the crystal's structure and ground state.", "The gap of a halide in r²SCAN+rVV10 is typically 25 to 35% too narrow, by our tests."], "caution": "Some of these results are doubtful; see the notes after them.", "values": {"sites": {"Li": {"Vzz_1e21_V_per_m2": -0.009, "asymmetry": 0.82, "isotope": "7Li", "quadrupole_coupling_size_MHz": 0.009, "highest_NQR_line_MHz": 0.005}, "Sc": {"Vzz_1e21_V_per_m2": 0.179, "asymmetry": 0.97, "isotope": "45Sc", "quadrupole_coupling_size_MHz": 0.953, "highest_NQR_line_MHz": 0.183}, "In": {"Vzz_1e21_V_per_m2": -1.58, "asymmetry": 0.63, "isotope": "115In", "quadrupole_coupling_size_MHz": 29.6, "highest_NQR_line_MHz": 4.77}, "Br1": {"Vzz_1e21_V_per_m2": 10.1, "asymmetry": 0.21, "Vzz_axis": "towards a neighbouring Sc", "isotope": "79Br", "quadrupole_coupling_size_MHz": 75.4, "highest_NQR_line_MHz": 37.9}, "Br2": {"Vzz_1e21_V_per_m2": 11.2, "asymmetry": 0.25, "Vzz_axis": "towards a neighbouring Sc", "isotope": "79Br", "quadrupole_coupling_size_MHz": 83.3, "highest_NQR_line_MHz": 42.1}, "Br3": {"Vzz_1e21_V_per_m2": 9.98, "asymmetry": 0.48, "Vzz_axis": "towards a neighbouring Sc", "isotope": "79Br", "quadrupole_coupling_size_MHz": 74.5, "highest_NQR_line_MHz": 38.7}}}, "structure": {"cell": {"a": 7.277, "b": 7.48, "c": 12.753, "beta": 124.38}, "sites": [["Li", "2a", 0, 0, 0], ["Sc", "2d", 0.5, 0, 0.5], ["In", "4e", 0.2328, 0.0641, 0.7474], ["Br", "4e", 0.1697, 0.1986, 0.4657], ["Br", "4e", 0.2709, 0.7067, 0.4675], ["Br", "4e", 0.3242, 0.0053, 0.2533]], "relaxed_in": "r²SCAN+rVV10", "starting_structure": "a calculated one from the Alexandria database"}, "ground_state": {"method": "r²SCAN+rVV10", "program": "dft", "energy_above_hull_meV_per_atom": 10, "magnetic_order": "none"}, "notes_on_the_results": {"notes": ["By Löwdin's projections, Br1's p orbital along the axis of Vzz holds 1.78 electrons, and the two across it 1.83 each on average; Br2's p orbital along the axis of Vzz holds 1.77 electrons, and the two across it 1.84 each on average; Br3's p orbital along the axis of Vzz holds 1.78 electrons, and the two across it 1.83 each on average. These counts move charge from anions to cations, so they compare only between sites with like neighbours, and to about 0.03 electron. In our tests an imbalance of under 0.2 electron followed the gradient poorly.", "Where the asymmetry is near 1, Vzz's sign and axis say little."]}, "run_times": {"this_property": ["r²SCAN+rVV10 single point with electric field gradients (20 atoms, 72 k-points): 16 s on 16 vCPUs (Intel Xeon).", "r²SCAN+rVV10 single point (20 atoms, 72 k-points): 20 s on 16 vCPUs (Intel Xeon).", "Together these used 9.6 vCPU-minutes."]}}